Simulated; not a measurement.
{"formula": "HfFe2SiC", "space_group": "Cmcm", "property": "relaxed structure and formation energy", "method": {"name": "r²SCAN", "program": "dft", "known_error": "On magnetic metals in our tests, it missed measured formation enthalpies by 0.08 eV per atom and volumes by 2% on average. Its competing phases and elements may have used any of our builds. Put on one zero, their energies agreed within 0.13 meV per atom in nine of ten, but about one magnetic run in fifty ended in another state."}, "notes": ["A learned potential took the relaxation's first steps, and DFT finished it. No distortion of lower symmetry was looked for, except any that an order of spins or orbitals brings, so the crystal may be unstable against one.", "The values with spin–orbit coupling rest on a further run, with no atom moved and the spins started along c. All the others leave it out.", "The hull is built from a list of measured and predicted phases of these elements, in the same method. Most of those were relaxed by a learned potential and then loosely by DFT, which in a few left the potential's cell as it was.", "In our tests the cohesive energies of 22 transition metals missed by 0.4 eV per atom on average, and a compound carries its elements' errors in proportion.", "The states at the Fermi level are averaged over about 0.1 eV.", "Our list of phases has no other structure of this formula, so none was compared.", "r²SCAN puts the magnetic metals Cr, Fe and Co too low in energy beside many of their compounds, so one that has been made can seem unstable, most of all where that element is among its competing phases. In our tests, the formation energies of CoSb, Co₂P, Zr₂Co, HfCo₂, FeGe, FeSi and Cr₃Si lay about 0.1 to 0.2 eV per atom above measured ones, but those of Pt's alloys with Cr or Fe (CrPt₃, FePt, FePt₃ and Fe₃Pt) lay about as far below.", "r²SCAN can give a metal moments that are too large, or that the real one lacks, and can choose the wrong order."], "structure": {"cell": {"a": 3.342, "b": 10.783, "c": 6.828}, "sites": [["Hf", "4c", 0, 0.4649, 0.25], ["Fe", "8f", 0, 0.1635, 0.0523], ["Si", "4c", 0, 0.7396, 0.25], ["C", "4a", 0, 0, 0]], "relaxed_in": "r²SCAN", "before_relaxation": {"source": "a calculated one from the Alexandria database", "space_group": "Cmcm", "cell": {"a": 3.523, "b": 10.364, "c": 6.609}, "sites": [["Hf", "4c", 0, 0.4529, 0.25], ["Fe", "8f", 0, 0.1649, 0.0572], ["Si", "4c", 0, 0.7328, 0.25], ["C", "4a", 0, 0, 0]]}}, "values": {"formation_energy_eV_per_atom": -0.4, "energy_above_hull_meV_per_atom": 176, "cohesive_energy_eV_per_atom": 5.99, "band_gap_eV": 0.0, "states_at_fermi_level_per_eV_per_atom": 0.33, "unenhanced_sommerfeld_coefficient_mJ_per_K2_per_mol_of_atoms": 0.79, "density_g_per_cm3": 8.92, "volume_Å3_per_atom": 12.3, "magnetic_order": "antiferromagnetic", "kind_of_order_is_decided_in_this_method": true, "net_moment_μB_per_formula_unit": 0.0, "formation_energy_with_spin_orbit_eV_per_atom": -0.398, "band_gap_with_spin_orbit_eV": 0.0, "states_at_fermi_level_with_spin_orbit_per_eV_per_atom": 0.34, "dimensions_of_bonding": 3, "is_polar": false, "nearest_neighbours_Å": {"Fe–C": 1.8, "Fe–Si": 2.3, "Hf–C": 2.42}, "neighbours": {"Hf": "4 C at 2.42 Å, 3 Si (2 at 2.95 and 1 at 2.96 Å), 8 Fe (4 at 3.00 and 4 at 3.03 Å) and 4 Hf (2 at 3.34 and 2 at 3.50 Å)", "Fe": "1 C at 1.80 Å, 3 Si (2 at 2.30 and 1 at 2.31 Å), 3 Fe (2 at 2.60 and 1 at 2.70 Å) and 4 Hf (2 at 3.00 and 2 at 3.03 Å)", "Si": "6 Fe (4 at 2.30 and 2 at 2.31 Å) and 3 Hf (2 at 2.95 and 1 at 2.96 Å)", "C": "2 Fe at 1.80 Å (180° apart) and 4 Hf at 2.42 Å [CFe₂Hf₄ octahedron]"}, "shortest_distances_of_other_pairs_Å": {"Si–Si": 3.34}, "lowest_mixture_of_other_formulas": [{"formula": "HfC", "space_group": "Fm-3m", "share_of_atoms": 0.4, "formation_energy_eV_per_atom": -1.086, "structure_is_from": "the Materials Project"}, {"formula": "Fe3Si", "space_group": "Pm-3n", "share_of_atoms": 0.4, "formation_energy_eV_per_atom": -0.217, "structure_is_from": "our own calculations"}, {"formula": "FeSi", "space_group": "P2_13", "share_of_atoms": 0.2, "formation_energy_eV_per_atom": -0.276, "structure_is_from": "the Materials Project"}], "energy_above_that_mixture_meV_per_atom": 176}, "notes_on_the_results": {"notes": ["Through its 4 C, Hf shares edges with 4 Hf, and corners with 4 Hf (Hf–C–Hf 180°). That count leaves out Fe and Si.", "The formation energy is relative to hcp Hf, ferromagnetic bcc Fe, diamond Si and graphite.", "The Fe₃Si in the mixture lies 15 meV per atom below a measured form, which is in space group Fm-3m (COD 9015475)."]}, "run_times": {"relaxation_and_ground_state": ["The learned potential PET-OMat, first guess at the structure, which DFT may not use (10 atoms): 8 s on 4 vCPUs (Intel Xeon).", "r²SCAN single point, 16 runs (10 atoms): from 20 s (96 k-points, spin-polarised) to 82 s (400 k-points, spin-polarised, light settings) on 4 vCPUs (Intel Xeon), summing to 14 min.", "r²SCAN single point, 24 runs (spin-polarised): from 11 s (10 atoms, 400 k-points, light settings) to 78 s (20 atoms, 400 k-points) on 16 vCPUs, summing to 13 min.", "r²SCAN relaxation, 11 runs (spin-polarised): from 11 s (10 atoms, 400 k-points, 4 steps) to 83 s (10 atoms, 400 k-points, 10 steps) on 16 vCPUs, summing to 6.0 min.", "r²SCAN single point with band energies (20 atoms, 384 k-points, bands at 187 k-points, spin-polarised): 1.7 min on 16 vCPUs (Intel Xeon).", "r²SCAN single point with density of states (20 atoms, 72 k-points, 576-point k-mesh for the density of states, spin-polarised): 31 s on 16 vCPUs (Intel Xeon).", "r²SCAN+SOC single point with density of states (20 atoms, 72 k-points, 576-point k-mesh for the density of states): 79 s on 16 vCPUs (AMD EPYC).", "Together these used 6.9 vCPU-hours."]}}